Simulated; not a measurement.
{"material": "amorphous SiO₂/largely crystalline HfO₂ with an oxide layer of 50% La and 50% Nb, at 10.9×10¹⁴ cations/cm²", "family": "thinner and thicker dipole layers between amorphous silica and largely crystalline hafnia", "design": {"dopant": "La", "codopant": "Nb", "share": 50, "cations": 12}, "added_cations_1e14_per_cm2": {"La": 5.44, "Nb": 5.44}, "method": "Learned potentials made this structure. NEP89 quenched the two films, and PET-MAD relaxed them, and then, with every mass set to 25 u, melted the middle of the stack at 5000 K, held it at 3200 K for 4.5 ps, cooled it to 1400 K in 9 ps and then to 100 K, and relaxed it. r²SCAN at 500 eV (PAW, Γ point, dipole correction) then relaxed it for up to 12 steps, towards 0.12 eV/Å. Atoms tagged 0 stayed where the potentials put them, and those tagged 2 moved as one body. The undoped stacks' and crystalline oxides' values were calculated beforehand in the DFT code, with the same PAW files. A threshold shift is the vacuum step of a blank, which is the same stack with a layer of HfO₂, less this stack's. The blank's layer has as many cations as this one. What HSE06 adds to the blank is taken from a blank with eight. No cell was tested for whether bonds still join the silica to the hafnia.", "check_against_measurements": "At this dose the method failed its check. With La, Al and Y, mean shifts from the blank were 0.37 V off, where predicting no shift gives 0.29, though the three came out in the measured order. From the stack with no layer, which wasn't the check's zero, they were 0.20 V off. The measured values were interpolated or scaled from other doses, and the other elements and quantities are unchecked at this one. Measured with La alone, in other stacks: −55 mV for each 10¹⁴/cm² (Suarez-Segovia et al., IEEE Electron Device Letters), and −0.35 V from a cap of unknown dose (Sato et al., VLSI Symposium 2008). No measured shift was compared for Nb.", "limits": "There is no silicon channel, gate metal or fixed charge, and the layer was put at the interface by hand. The potentials have no explicit long-range electrostatics. PET-MAD's energies favour large dipoles more than r²SCAN's do, so it probably exaggerates differences between layers. The slab's free faces can set its gap. The melt's height is fixed by an assumed volume for each oxide, which the added thickness mostly repeats.", "note": "This is one small glass. Its step scatters from glass to glass by 0.6 to 1.2 V, depending on the layer, so only the mean of many is a prediction. A state's shares are as the DFT code divides it among the atoms, and another division would give other shares.", "zero_of_the_shifts": "The blank only adds HfO₂ to HfO₂, which should shift nothing, yet its vacuum step lies 0.41 ± 0.05 V from that of the stack with no layer, for an unknown cause. So the zero of these shifts is unsure by about that much, and those from the blank were mostly more negative than the measured ones.", "threshold_shift_of_all_cells_V": {"mean": -0.447, "standard_error": 0.075, "cells": 128, "mean_from_the_stack_with_no_layer": -0.037}, "r2SCAN": {"vacuum_step_hafnia_less_silica_eV": -0.992, "slab_gap_eV": 3.605, "highest_filled_state_shares": {"O": 0.95, "Si": 0.0, "Hf": 0.04, "Nb": 0.0, "La": 0.0}, "lowest_empty_state_shares": {"O": 0.32, "Si": 0.0, "Hf": 0.05, "Nb": 0.61, "La": 0.03}, "threshold_shift_V": -0.984, "largest_force_left_eV_per_angstrom": 0.254, "dopants": {"La": {"effective_coordination_number": 5.25, "oxygen_bond_angstrom": 2.41, "share_of_its_oxygens_on_Si": 0.45, "share_of_its_oxygens_on_Hf": 0.29}, "Nb": {"effective_coordination_number": 4.98, "oxygen_bond_angstrom": 1.935, "share_of_its_oxygens_on_Si": 0.25, "share_of_its_oxygens_on_Hf": 0.46}}, "Si_O_Si_bridges": 40, "oxygens_on_one_Si": 16, "O_O_bonds": 0}, "structure_from_the_learned_potentials": {"cell_angstrom": [10.5, 10.5, 31.0], "elements": "O O Si O Si O O O O O Si Si O O O O O O O Si O O Si O O O O O Si O O O O Si O Si O Si O O Si O O O Si O O O Si O Si Si Si Si Si O O O O O O O O O Si Si Si Si O Si O Si Hf O O O Hf Hf O O O O O O Hf Hf O O O O O O O O O O O O O O O Hf Hf O O Hf Hf O O Hf Hf O O O Hf O O Hf Hf Hf O Hf O O O O O Hf O O Hf Hf O Hf O O O O Hf Hf O O Hf Hf O O O O O Nb O La Nb La O O O O La La Nb Nb O O O O O La O Nb O O O O Nb La O O O O", "tags": "000100110111100000111011001101010000010101100100101111111100111110000000112212212121222121111221222222112111122221221122112121122211211112121112111111111111111111111111111111111111", "positions_angstrom": [[3.497, 2.172, 6.11], [4.709, 10.22, 8.437], [0.591, 2.062, 8.472], [7.363, 2.496, 9.292], [2.102, 1.363, 6.12], [1.678, 7.81, 5.012], [0.724, 2.034, 10.065], [1.51, 1.976, 12.416], [9.574, 1.588, 8.128], [8.725, 0.332, 10.266], [6.034, 3.385, 9.042], [9.514, 5.072, 11.601], [5.417, 3.722, 10.513], [1.025, 2.388, 5.455], [9.637, 4.157, 6.203], [4.038, 8.484, 5.664], [7.383, 0.137, 8.079], [5.687, 0.768, 6.27], [3.915, 5.78, 10.14], [3.978, 4.408, 10.957], [9.533, 6.18, 10.346], [10.448, 8.305, 8.745], [4.791, 9.899, 10.078], [0.504, 4.373, 11.487], [1.365, 6.654, 7.393], [8.922, 6.267, 7.824], [8.045, 8.245, 9.645], [2.307, 7.85, 9.693], [2.509, 8.99, 5.77], [8.79, 8.212, 14.552], [2.26, 10.498, 5.245], [4.787, 8.279, 10.363], [4.19, 7.248, 8.041], [8.236, 1.189, 8.947], [9.948, 6.637, 5.477], [6.011, 10.142, 7.411], [7.526, 5.428, 5.783], [3.84, 7.256, 9.598], [5.747, 3.474, 6.185], [2.231, 0.622, 15.44], [4.978, 2.168, 6.725], [1.118, 9.648, 13.455], [1.821, 2.691, 17.344], [4.911, 2.234, 8.368], [9.001, 5.64, 6.332], [8.258, 9.132, 12.137], [5.216, 6.1, 6.145], [1.629, 1.094, 7.669], [1.371, 3.049, 11.257], [0.963, 3.523, 7.832], [7.794, 9.51, 10.637], [9.229, 7.199, 9.139], [6.362, 0.529, 15.174], [4.575, 4.827, 13.966], [2.037, 9.665, 14.759], [2.77, 3.46, 10.526], [5.428, 1.344, 14.166], [6.756, 4.358, 16.605], [6.573, 4.87, 8.238], [2.074, 9.091, 7.323], [7.699, 0.101, 14.259], [3.592, 0.101, 10.82], [8.434, 3.864, 11.508], [8.33, 3.058, 14.942], [7.718, 9.056, 13.659], [6.244, 4.941, 6.631], [4.938, 7.596, 6.673], [1.471, 7.997, 8.318], [6.199, 8.6, 6.945], [1.042, 6.544, 5.794], [1.518, 5.007, 5.51], [0.704, 3.779, 6.23], [10.081, 9.2, 21.842], [4.734, 5.07, 22.371], [6.454, 6.48, 24.172], [9.954, 3.957, 23.983], [6.32, 3.431, 21.893], [8.204, 5.364, 24.465], [8.2, 9.243, 25.918], [8.671, 1.18, 17.826], [6.454, 3.955, 23.981], [8.259, 5.107, 22.306], [2.954, 6.479, 24.174], [8.205, 9.954, 22.379], [4.703, 5.365, 24.464], [1.202, 0.117, 24.45], [8.207, 6.804, 25.985], [7.594, 3.276, 18.727], [9.953, 1.236, 24.164], [6.358, 4.868, 20.469], [4.818, 10.432, 22.338], [3.856, 3.929, 15.044], [9.637, 7.577, 20.716], [4.701, 9.244, 25.922], [4.704, 6.804, 25.988], [1.082, 5.196, 22.283], [6.451, 9.208, 23.969], [4.702, 3.99, 25.934], [9.954, 6.482, 24.163], [4.702, 1.549, 25.979], [9.954, 9.21, 23.967], [6.454, 7.954, 25.555], [4.838, 6.47, 20.835], [3.015, 0.242, 20.504], [2.954, 9.205, 23.968], [8.247, 6.126, 20.488], [9.956, 3.755, 21.858], [1.22, 10.434, 22.313], [10.317, 2.542, 19.735], [1.203, 5.365, 24.463], [9.954, 7.952, 25.55], [1.204, 3.991, 25.935], [1.203, 1.548, 25.981], [4.666, 7.862, 22.273], [2.954, 7.954, 25.555], [2.953, 1.231, 24.163], [1.464, 8.017, 21.716], [4.323, 1.823, 19.775], [9.954, 2.698, 25.563], [6.453, 2.697, 25.561], [8.298, 2.557, 21.636], [1.193, 1.184, 20.589], [8.202, 3.99, 25.937], [4.392, 2.686, 21.756], [2.952, 3.955, 23.979], [6.753, 7.523, 20.786], [1.51, 0.122, 18.547], [4.702, 0.115, 24.449], [1.199, 6.803, 25.985], [6.453, 1.232, 24.167], [8.155, 1.361, 19.845], [2.812, 3.981, 21.827], [8.203, 1.548, 25.983], [3.152, 9.194, 21.877], [5.098, 6.262, 18.743], [6.238, 1.941, 20.423], [1.754, 8.024, 19.054], [1.202, 9.243, 25.921], [1.097, 6.535, 20.337], [8.203, 0.118, 24.45], [5.871, 9.715, 15.948], [10.005, 5.034, 20.231], [6.383, 9.293, 21.784], [2.953, 2.697, 25.559], [6.346, 7.134, 16.251], [3.863, 4.686, 12.512], [1.332, 5.441, 18.508], [9.27, 5.831, 12.987], [7.704, 6.12, 18.59], [6.159, 4.756, 18.368], [7.062, 10.092, 19.955], [0.338, 0.816, 16.885], [0.75, 3.737, 18.421], [7.174, 2.596, 12.816], [3.434, 8.921, 14.535], [1.081, 8.932, 15.959], [4.467, 6.381, 14.44], [8.942, 8.835, 17.405], [3.948, 2.112, 16.238], [6.542, 8.415, 18.237], [8.016, 2.795, 16.845], [4.99, 7.996, 15.27], [3.982, 8.422, 17.146], [9.782, 6.267, 16.277], [6.296, 8.318, 13.752], [9.849, 3.509, 17.159], [4.222, 8.56, 19.968], [7.931, 5.628, 14.774], [9.884, 0.158, 20.468], [3.069, 9.285, 18.558], [6.313, 10.209, 10.643], [2.967, 5.687, 20.622], [6.145, 4.467, 13.663], [6.549, 1.578, 16.409], [9.881, 8.021, 16.115], [1.449, 10.442, 11.439], [2.467, 2.883, 19.97], [4.237, 0.485, 18.253], [1.132, 2.613, 22.087], [4.81, 3.356, 18.45]]}, "structure_after_r2SCAN": {"cell_angstrom": [10.5, 10.5, 31.0], "elements": "O O Si O Si O O O O O Si Si O O O O O O O Si O O Si O O O O O Si O O O O Si O Si O Si O O Si O O O Si O O O Si O Si Si Si Si Si O O O O O O O O O Si Si Si Si O Si O Si Hf O O O Hf Hf O O O O O O Hf Hf O O O O O O O O O O O O O O O Hf Hf O O Hf Hf O O Hf Hf O O O Hf O O Hf Hf Hf O Hf O O O O O Hf O O Hf Hf O Hf O O O O Hf Hf O O Hf Hf O O O O O Nb O La Nb La O O O O La La Nb Nb O O O O O La O Nb O O O O Nb La O O O O", "tags": "000100110111100000111011001101010000010101100100101111111100111110000000112212212121222121111221222222112111122221221122112121122211211112121112111111111111111111111111111111111111", "positions_angstrom": [[3.497, 2.172, 6.11], [4.709, 10.22, 8.437], [0.591, 2.062, 8.472], [7.366, 2.498, 9.217], [2.102, 1.363, 6.12], [1.678, 7.81, 5.012], [0.962, 2.066, 10.031], [1.144, 1.985, 12.478], [9.574, 1.588, 8.128], [8.745, 0.342, 10.247], [6.041, 3.39, 9.037], [9.676, 5.016, 11.43], [5.497, 3.803, 10.488], [1.025, 2.388, 5.455], [9.637, 4.157, 6.203], [4.038, 8.484, 5.664], [7.383, 0.137, 8.079], [5.687, 0.768, 6.27], [3.776, 5.714, 10.144], [4.16, 4.487, 11.126], [9.604, 6.24, 10.332], [10.448, 8.305, 8.745], [4.827, 9.85, 10.077], [0.726, 4.484, 11.312], [1.365, 6.654, 7.393], [8.922, 6.267, 7.824], [8.044, 8.233, 9.616], [2.299, 7.846, 9.69], [2.509, 8.99, 5.77], [9.642, 8.288, 14.294], [2.26, 10.498, 5.245], [4.772, 8.226, 10.357], [4.19, 7.248, 8.041], [8.236, 1.189, 8.947], [9.948, 6.637, 5.477], [6.011, 10.142, 7.411], [7.526, 5.428, 5.783], [3.815, 7.203, 9.6], [5.747, 3.474, 6.185], [3.092, 0.805, 15.51], [4.978, 2.168, 6.725], [1.917, 9.734, 13.596], [2.778, 2.799, 17.556], [4.911, 2.234, 8.368], [9.001, 5.64, 6.332], [8.53, 9.128, 12.052], [5.216, 6.1, 6.145], [1.629, 1.094, 7.669], [1.437, 3.051, 11.323], [0.963, 3.523, 7.832], [7.86, 9.498, 10.621], [9.237, 7.216, 9.113], [7.202, 0.574, 15.31], [5.13, 4.964, 14.052], [2.889, 9.834, 14.868], [3.016, 3.362, 11.108], [6.22, 1.452, 14.397], [7.536, 4.428, 16.757], [6.573, 4.87, 8.238], [2.074, 9.091, 7.323], [8.405, 0.093, 14.249], [3.655, 0.088, 10.841], [8.737, 3.728, 11.188], [9.199, 3.337, 15.149], [8.351, 9.05, 13.651], [6.244, 4.941, 6.631], [4.938, 7.596, 6.673], [1.471, 7.997, 8.318], [6.199, 8.6, 6.945], [1.042, 6.544, 5.794], [1.518, 5.007, 5.51], [0.704, 3.779, 6.23], [11.051, 9.312, 22.026], [5.719, 5.175, 22.552], [7.43, 6.578, 24.352], [10.93, 4.055, 24.162], [7.287, 3.552, 22.06], [9.18, 5.463, 24.644], [9.176, 9.342, 26.098], [9.611, 1.319, 18.038], [7.43, 4.054, 24.16], [9.23, 5.228, 22.478], [3.93, 6.578, 24.354], [9.174, 10.07, 22.559], [5.679, 5.464, 24.644], [2.178, 0.215, 24.63], [9.183, 6.903, 26.164], [8.544, 3.47, 18.872], [10.929, 1.335, 24.344], [7.326, 4.994, 20.639], [5.789, 10.553, 22.519], [4.336, 3.97, 14.995], [10.596, 7.69, 20.907], [5.677, 9.343, 26.102], [5.68, 6.902, 26.167], [2.034, 5.311, 22.458], [7.427, 9.306, 24.149], [5.678, 4.089, 26.113], [10.93, 6.58, 24.342], [5.678, 1.647, 26.159], [10.93, 9.309, 24.147], [7.43, 8.053, 25.735], [5.807, 6.59, 21.037], [3.976, 0.38, 20.673], [3.93, 9.304, 24.148], [9.206, 6.24, 20.655], [10.918, 3.876, 22.039], [2.19, 10.552, 22.487], [11.252, 2.665, 19.94], [2.178, 5.463, 24.643], [10.93, 8.051, 25.729], [2.18, 4.089, 26.115], [2.179, 1.647, 26.161], [5.617, 7.985, 22.456], [3.93, 8.052, 25.735], [3.929, 1.33, 24.343], [2.432, 8.135, 21.913], [5.284, 1.974, 19.917], [10.93, 2.796, 25.742], [7.429, 2.796, 25.741], [9.252, 2.685, 21.818], [2.144, 1.307, 20.776], [9.178, 4.089, 26.117], [5.353, 2.815, 21.898], [3.928, 4.053, 24.159], [7.726, 7.635, 20.992], [2.438, 0.263, 18.755], [5.678, 0.214, 24.628], [2.175, 6.902, 26.164], [7.429, 1.33, 24.346], [9.124, 1.483, 20.028], [3.773, 4.092, 22.003], [9.179, 1.647, 26.163], [4.116, 9.321, 22.053], [6.022, 6.415, 18.959], [7.203, 2.073, 20.561], [2.715, 8.184, 19.303], [2.178, 9.342, 26.101], [2.061, 6.656, 20.53], [9.179, 0.217, 24.629], [6.703, 9.775, 16.095], [10.966, 5.148, 20.396], [7.352, 9.413, 21.954], [3.929, 2.796, 25.738], [7.079, 7.191, 16.511], [4.45, 5.079, 12.574], [2.275, 5.569, 18.679], [9.358, 5.533, 12.918], [8.642, 6.271, 18.748], [7.088, 4.927, 18.537], [8.041, 10.201, 20.126], [1.254, 0.948, 17.055], [1.7, 3.858, 18.616], [8.049, 2.818, 13.113], [4.282, 9.078, 14.66], [1.956, 9.108, 16.085], [5.108, 6.446, 14.75], [9.745, 9.068, 17.132], [4.843, 2.31, 16.326], [7.493, 8.559, 18.392], [8.945, 2.939, 17.023], [5.689, 8.07, 15.546], [4.795, 8.552, 17.32], [10.547, 6.477, 16.199], [7.049, 8.192, 14.003], [10.802, 3.567, 17.341], [5.204, 8.735, 20.153], [8.466, 5.839, 14.948], [10.84, 0.272, 20.659], [3.988, 9.467, 18.79], [6.354, 10.102, 10.652], [3.929, 5.812, 20.83], [6.692, 4.532, 13.837], [7.607, 1.608, 16.496], [10.725, 8.207, 15.903], [1.566, 10.424, 11.565], [3.403, 3.021, 20.149], [5.164, 0.641, 18.392], [2.096, 2.734, 22.279], [5.744, 3.516, 18.637]]}, "run_times": ["melt and quench of 2 cells with the learned potential PET-MAD, 64 runs (180 atoms): 2,250 to 5,180 s each on 4 vCPUs (AMD EPYC, Intel Xeon).", "r²SCAN relaxation, 128 runs (180 atoms): 137 to 967 s each on 16 vCPUs (AMD EPYC, Intel Xeon).", "HSE06 single point, 4 runs (180 atoms): 591 to 1,078 s each on 16 vCPUs (AMD EPYC, Intel Xeon)."]}